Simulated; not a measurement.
{"formula": "InCl2", "space_group": "Pnna", "property": "Bader charges", "method": {"name": "r²SCAN+rVV10, with Bader's analysis of the density", "program": "our DFT code", "known_error": "In our tests on over 100 crystals, our DFT code's and VASP's mean charges of an element differed by 0.01 e in the median, and by about 0.3 e at most, in perchlorates, where our DFT code's match a calculation with all the electrons."}, "notes": ["Sites are numbered by element in the order of the structure's list, and are given only where an element's atoms differ by 0.05 e or more.", "A Bader charge is not an oxidation state: in a salt it's usually smaller, and in an alloy it also counts how the atoms share the space.", "Our own script averages the atoms' charges, and gives any maximum of the density on a bond between two like atoms of a non-metal or metalloid to those atoms.", "The remaining notes are on the crystal's structure and ground state.", "The gap of a halide in r²SCAN+rVV10 is typically 25 to 35% too narrow, by our tests."], "values": {"mean_charges_e": {"In": 1.26, "Cl": -0.63}, "charges_of_unlike_sites_e": {"In1": 1.67, "In2": 0.84}, "mean_basin_volumes_Å3": {"In": 23.2, "Cl": 33.3}}, "structure": {"cell": {"a": 7.658, "b": 9.663, "c": 9.77}, "sites": [["In", "4c", 0.25, 0, 0.1863], ["In", "4d", 0.6879, 0.25, 0.25], ["Cl", "8e", 0.002, 0.0525, 0.323], ["Cl", "8e", 0.1525, 0.688, 0.4517]], "relaxed_in": "r²SCAN+rVV10", "starting_structure": "a calculated one from the Materials Project"}, "ground_state": {"method": "r²SCAN+rVV10", "program": "our DFT code", "energy_above_hull_meV_per_atom": 54, "magnetic_order": "none"}, "notes_on_the_results": {"notes": ["The remaining notes are on the crystal's structure and ground state.", "Another structure of this formula, one built by analogy with a form of TlCl₂, in space group I4_1/a, lies 9 meV per atom below the crystal."]}, "run_times": {"this_property": ["Our DFT code, r²SCAN+rVV10 single point with Bader charges (24 atoms, 54 k-points): 25 s on 16 vCPUs (Intel Xeon)."]}}